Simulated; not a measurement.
{"formula": "Zn2SiO4", "space_group": "I-42m", "property": "band gap", "method": {"name": "HSE06, without phonons or spin–orbit coupling, but for the values that name the coupling", "program": "dft", "known_error": "In our tests on crystals other than halides to which it gave 4 to 6 eV, HSE06 missed 14 measured band gaps by 0.4 eV on average, nearly always too narrow, and 28 edges of absorption by as much, either way."}, "notes": ["Coordinates of k are in the reciprocal axes of the conventional cell."], "caution": "The crystal's structure or ground state is in some doubt; see the notes after the results.", "structure": {"cell": {"a": 4.727, "c": 7.692}, "sites": [["Zn", "4d", 0, 0.5, 0.25], ["Si", "2a", 0, 0, 0], ["O", "8i", 0.2, 0.2, 0.1215]], "relaxed_in": "r²SCAN", "starting_structure": "a calculated one from the Alexandria database"}, "values": {"band_gap_eV": 4.62, "gap_type": "indirect", "valence_top_at": "zone-boundary point k = (0.5, 0.5, 0)", "conduction_bottom_at": "Γ", "least_direct_gap_eV": 5.18, "least_direct_gap_at": "Γ", "band_gap_with_spin_orbit_eV": 4.62}, "measured": ["Measured on Zn2SiO4 (willemite, R-3): band gap 5.4 eV."], "ground_state": {"method": "r²SCAN", "program": "dft", "energy_above_hull_meV_per_atom": 30, "band_gap_eV": 3.29, "magnetic_order": "none"}, "notes_on_the_results": {"notes": ["Spin–orbit coupling doesn't change the gap in r²SCAN on this structure, and so is taken not to change HSE06's.", "The remaining notes are on the crystal's structure and ground state.", "The crystal lies 30 meV per atom above another structure of this formula, a measured one (COD 9007627) in space group R-3."]}, "run_times": {"this_property": ["HSE06 single point with band energies (7 atoms, 75 k-points, bands at 4 k-points): 10 s on 16 vCPUs (AMD EPYC).", "r²SCAN+SOC single point with band energies (7 atoms, 5×5×5 k-mesh, with a search for the band edges over many further k-points): 9 s on 16 vCPUs (AMD EPYC).", "Together these used 5.1 vCPU-minutes.", "Of these, the runs added for a study of the band edges with spin–orbit coupling (methods run: r²SCAN+SOC) used 2.4 vCPU-minutes.", "A calculation may also rest on runs that weren't added for it."]}}